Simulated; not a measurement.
{"formula": "ZrAsTe", "space_group": "Immm", "property": "orbital make-up of the electronic states", "method": {"name": "r²SCAN, with Löwdin's projections of the states", "program": "our DFT code", "known_error": "In our tests on 61 crystals, our DFT code and VASP agreed within 0.05 eV on a centre and 1 point on a share nine times in ten, but another choice of orbitals often changes a share by 10 to 60% of itself, and typically moves a centre by 0.1 eV, or by 0.3 for an early metal's d and 0.7 for a metal's p."}, "notes": ["Our DFT code projects the states on free atoms' orbitals, made orthogonal by Löwdin's method, and our own script averages over energy, so counts and shares are approximate.", "A shell's centre is the mean energy of the middle 80% of its filled states, over all its element's atoms, and its marks are the means around their 10% and 90% points. Its count includes its share of the bonds, so a formally empty shell has one too.", "Energies are from the Fermi level, and states are counted down to −17 eV. A shell may have gaps between its marks, so its centre is a mean and needn't be a level. Weight in a distant band can pull a mark far out, and the centre too.", "Densities of states are of both spins, and are converged to about 5%, except beside narrow peaks and in dips. Those at the Fermi level are averaged over about 0.1 eV, so beside a steep edge they take in its tail.", "The rest of the states lies in shells that aren't named, such as most elements' outer s, or in no orbital, as between the atoms. Most metals' empty p shells aren't projected on, so their neighbours' counts and shares take in part of that weight.", "These states are calculated without spin–orbit coupling, which would split Te 5p."], "structure": {"cell": {"a": 3.776, "b": 5.709, "c": 13.434}, "sites": [["Zr", "4i", 0, 0, 0.375], ["As", "4g", 0, 0.2837, 0], ["Te", "4j", 0.5, 0, 0.2043]], "relaxed_in": "r²SCAN", "starting_structure": "a calculated one, made by putting other elements into a structure from the Materials Project or the Crystallography Open Database and relaxing it with the learned potential PET-OMat"}, "values": {"filled_shells": {"Zr 4d": {"electrons_per_atom": 3.0, "centre_eV": -2.44, "lower_mark_eV": null, "upper_mark_eV": -0.6}, "As 4s": {"electrons_per_atom": 1.7, "centre_eV": -10.55, "lower_mark_eV": -12.7, "upper_mark_eV": -5.6}, "As 4p": {"electrons_per_atom": 3.5, "centre_eV": -2.89, "lower_mark_eV": -5.9, "upper_mark_eV": -1.0}, "Te 5s": {"electrons_per_atom": 1.8, "centre_eV": -11.11, "lower_mark_eV": -11.9, "upper_mark_eV": -9.0}, "Te 5p": {"electrons_per_atom": 4.3, "centre_eV": -2.69, "lower_mark_eV": -4.7, "upper_mark_eV": -1.0}}, "states_at_the_fermi_level_per_eV_per_atom": 0.12, "mean_states_per_eV_per_atom_in_ranges_from_the_fermi_level": {"−1.5 to 0 eV": 0.6, "−0.3 to 0 eV": 0.21, "0 to 0.3 eV": 0.088, "0 to 1.5 eV": 0.24}, "shares_at_the_fermi_level_percent": {"Zr 4d": 39, "Te 5p": 32, "As 4p": 26, "the rest": 2}, "states_at_the_fermi_level_per_eV_per_atom_of_its_element": {"Zr 4d": 0.14, "As 4s": 0.001, "As 4p": 0.096, "Te 5s": 0.001, "Te 5p": 0.12}}, "ground_state": {"method": "r²SCAN", "program": "our DFT code", "energy_above_hull_meV_per_atom": 0, "magnetic_order": "none"}, "notes_on_the_results": {"notes": ["Part of Zr 4d lies far down, among the s bands, which pull its lower mark down to −7.7 eV, so that isn't given as a value.", "Within 1.5 eV of the Fermi level the density of states, per eV and atom and averaged over about 0.1 eV, is highest (1.41) at the lower end of that range. Within 1.5 eV of the Fermi level it is lowest (0.085) at +0.10 eV.", "The remaining notes are on the crystal's structure and ground state.", "Spin–orbit coupling takes the ground state's density of states at the Fermi level from 0.12 to 0.09 per eV per atom."]}, "run_times": {"this_property": ["Our DFT code, r²SCAN single point with density of states (6 atoms, 10×10×10 k-mesh, 18×18×18 k-mesh for the density of states): 45 s on 16 vCPUs (AMD EPYC)."]}}